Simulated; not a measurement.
{"formula": "AgAlSi2O6", "space_group": "C2/c", "property": "spin–orbit splittings at the band edges", "method": {"name": "r²SCAN with spin–orbit coupling", "program": "dft", "known_error": "In our tests on 11 semiconductors with no atom heavier than tellurium, r²SCAN's split-off energies were typically 5% under the measured ones (in Carrier and Wei, arXiv:cond-mat/0403409), while its gaps are usually too narrow, and its spin splittings have had only one test against measurement (Sakano et al., arXiv:1205.3005)."}, "notes": ["The bands, and so the gap, were made self-consistent with spin–orbit coupling, with no atom moved.", "The crystal has an inversion, which with time reversal keeps every level twofold, so no band's spins are split.", "Coordinates of k are in the reciprocal axes of the conventional cell.", "The remaining notes are on the crystal's structure and ground state.", "r²SCAN puts Cu's and Ag's filled d levels too high, so such a compound's gap is typically 0.8 to 1.5 eV too narrow, and can close."], "values": {"r²SCAN_gap_without_the_coupling_eV": 2.91, "r²SCAN_gap_with_the_coupling_eV": 2.88, "valence_top_at": "zone-boundary point k = (0, 1, 0)", "conduction_bottom_at": "Γ", "valence_spin_splitting_meV": 0, "valence_spin_splitting_coefficient_α_eV_Å": 0, "conduction_spin_splitting_meV": 0, "conduction_spin_splitting_coefficient_α_eV_Å": 0}, "structure": {"cell": {"a": 9.943, "b": 10.891, "c": 5.254, "beta": 113.27}, "sites": [["Ag", "4e", 0, 0.093, 0.25], ["Al", "4e", 0, 0.7737, 0.25], ["Si", "8f", 0.2013, 0.4184, 0.1791], ["O", "8f", 0.0925, 0.3061, 0.0517], ["O", "8f", 0.1272, 0.125, 0.7018], ["O", "8f", 0.1775, 0.4773, 0.4426]], "relaxed_in": "r²SCAN", "starting_structure": "a calculated one from the Alexandria database"}, "ground_state": {"method": "r²SCAN", "program": "dft", "energy_above_hull_meV_per_atom": 45, "magnetic_order": "none"}, "notes_on_the_results": {"notes": ["Without the coupling, neither edge is a threefold level that lies clear of the other bands, so no split-off energy is given."]}, "run_times": {"this_property": ["r²SCAN+SOC single point with band energies (20 atoms, 36 k-points, with a search for the band edges over many further k-points): 24 s on 16 vCPUs (AMD EPYC)."]}}